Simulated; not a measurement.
{"formula": "Na3Sr2TaS6", "space_group": "C2/m", "property": "refractive index and optical absorption", "method": {"name": "r²SCAN by independent particles, moved to HSE06's gap, without excitons, local fields, phonons or spin–orbit coupling", "program": "dft", "known_error": "In our tests on 54 crystals with direct gaps over 1.2 eV, it missed the refractive index measured below the gap by 3% on average, while Abbe numbers were about a quarter too high, and absorption near the edge was often only half the measured."}, "notes": ["The onsets share the error of HSE06's gap. In our tests on 150 semiconductors to which it gave 1 to 4 eV, HSE06 missed the measured gap by 0.3 eV on average, and was up to about 1 eV too narrow in ionic ones.", "Coordinates of k are in the reciprocal axes of the conventional cell.", "The remaining notes are on the crystal's structure and ground state.", "The gap in r²SCAN is typically 20 to 30% too narrow, by our tests."], "values": {"refractive_index_at_long_wavelengths": 2.32, "electronic_permittivity": 5.41, "refractive_index_at_589_nm": 2.57, "refractive_index_at_589_nm_by_polarisation": {"at 33° from c": 2.52, "along b": 2.58, "at 13° from a": 2.61}, "birefringence_at_long_wavelengths": 0.061, "birefringence_at_589_nm": 0.09, "abbe_number": null, "onset_of_direct_absorption_at_1_per_μm_eV": 2.77, "onset_above_band_gap_eV": 0.24, "onset_of_direct_absorption_at_10_per_μm_eV": 2.93, "direct_absorption_at_589_nm_per_μm": 0, "efficiency_of_an_ideal_solar_cell_0.5_μm_thick_by_direct_absorption_percent": 7.1}, "structure": {"cell": {"a": 7.056, "b": 12.246, "c": 6.946, "beta": 110.09}, "sites": [["Na", "2a", 0, 0, 0], ["Na", "4g", 0, 0.3381, 0], ["Sr", "4h", 0, 0.1674, 0.5], ["Ta", "2d", 0, 0.5, 0.5], ["S", "4i", 0.2879, 0, 0.719], ["S", "8j", 0.219, 0.3568, 0.7282]], "relaxed_in": "r²SCAN", "starting_structure": "a calculated one from the Alexandria database"}, "ground_state": {"method": "r²SCAN", "program": "dft", "energy_above_hull_meV_per_atom": 47, "magnetic_order": "none"}, "notes_on_the_results": {"notes": ["Every transition is moved up by 0.61 eV, which makes the least direct gap 2.65 eV, as in HSE06. The band gap in HSE06 is 2.53 eV, and without phonons nothing is absorbed between the two.", "The transition across r²SCAN's least direct gap, at the zone-boundary point k = (0.5, 0.5, −0.5), is forbidden or nearly so: its Kane energy 2|p|²/m is under 0.01 eV. No transition at that point up to 3.0 eV higher has a mean Kane energy of 1 eV.", "The polarisations' onsets lie close together: their spread, from where one reaches 1 per μm to where all do, is 0.07 eV.", "Up to 10 eV, the mean ε₂, smoothed by 0.1 eV, has peaks of 8.2 at 3.3 eV, 5.3 at 5.7 eV and 5.9 at 7.6 eV.", "The mean index rises by 0.3117 from 656 to 486 nm, for an Abbe number of 5.0, which doesn't count, since the crystal absorbs at or near those wavelengths.", "Sunlight (AM1.5G) offers 5.9 mA/cm² above the band gap of 2.53 eV, of which a film 500 nm thick on a mirror, with no reflection at its front, absorbs 3.5 by direct transitions. With only the radiative loss of a perfect absorber with that gap, a film's efficiency would be 7.1%.", "Spin–orbit coupling, which is left out, narrows the band gap by 0.07 eV, but hardly changes the least direct one."]}, "run_times": {"this_property": ["HSE06 single point with band energies (12 atoms, 36 k-points, bands at 5 k-points): 25 s on 16 vCPUs (Intel Xeon).", "r²SCAN single point with independent-particle optics (12 atoms, 4×4×4 k-mesh, 116 bands, k·p interpolation between the k-points): 90 s on 4 vCPUs (Intel Xeon).", "r²SCAN single point with independent-particle optics (12 atoms, 4×4×4 k-mesh, 1 k-point for the optics, 36 empty bands): 27 s on 4 vCPUs (Intel Xeon).", "Together these used 14 vCPU-minutes."]}}